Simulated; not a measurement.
{"formula": "Tl4S3", "space_group": "P2_1/c", "property": "orbital make-up of the electronic states", "method": {"name": "r²SCAN+rVV10, with Löwdin's projections of the states", "program": "our DFT code", "known_error": "In our tests on 61 crystals, our DFT code and VASP agreed within 0.05 eV on a centre and 1 point on a share nine times in ten, but another choice of orbitals often changes a share by 10 to 60% of itself, and typically moves a centre by 0.1 eV, or by 0.3 for an early metal's d and 0.7 for a metal's p."}, "notes": ["Our DFT code projects the states on free atoms' orbitals, made orthogonal by Löwdin's method, and our own script averages over energy, so counts and shares are approximate.", "A shell's centre is the mean energy of the middle 80% of its filled states, over all its element's atoms, and its marks are the means around their 10% and 90% points. Its count includes its share of the bonds, so a formally empty shell has one too.", "Energies are from the valence-band top, and states are counted down to −17 eV. A shell may have gaps between its marks, so its centre is a mean and needn't be a level. Weight in a distant band can pull a mark far out, and the centre too.", "The shares of the highest filled and the lowest empty state are means over any states that are degenerate with them. Those within 0.3 eV can differ, since a flatter band nearby can outweigh that state.", "The rest of the states lies in shells that aren't named, such as most elements' outer s, or in no orbital, as between the atoms.", "These states are calculated without spin–orbit coupling, which would split Tl 6p.", "The remaining notes are on the crystal's structure and ground state.", "Without spin–orbit coupling, a narrow gap in r²SCAN+rVV10 of a compound of Sb, Te, Hg or Tl can be too wide as well as too narrow."], "structure": {"cell": {"a": 7.712, "b": 12.999, "c": 7.97, "beta": 103.59}, "sites": [["Tl", "4e", 0.0542, -0.001, 0.2842], ["Tl", "4e", 0.16, 0.2309, 0.034], ["Tl", "4e", 0.3783, 0.6854, 0.5893], ["Tl", "4e", 0.3846, 0.5579, 0.2064], ["S", "4e", 0.0559, 0.7502, 0.2674], ["S", "4e", 0.2674, 0.0448, 0.034], ["S", "4e", 0.409, 0.1421, 0.553]], "relaxed_in": "r²SCAN+rVV10", "starting_structure": "a measured one from the Crystallography Open Database"}, "values": {"filled_shells": {"Tl 6s": {"electrons_per_atom": 1.6, "centre_eV": -4.77, "lower_mark_eV": -7.5, "upper_mark_eV": -0.9}, "Tl 6p": {"electrons_per_atom": 1.1, "centre_eV": null, "lower_mark_eV": null, "upper_mark_eV": -1.1}, "S 3p": {"electrons_per_atom": 4.6, "centre_eV": -2.19, "lower_mark_eV": -5.6, "upper_mark_eV": -0.7}}, "shares_within_0.3_eV_of_the_valence_band_top_percent": {"S 3p": 65, "Tl 6s": 25, "Tl 6p": 8, "the rest": 2}, "shares_within_0.3_eV_of_the_conduction_band_bottom_percent": {"Tl 6p": 33, "S 3p": 31, "Tl 6s": 24, "the rest": 11}, "shares_of_the_highest_filled_state_percent": {"S 3p": 60, "Tl 6s": 32, "Tl 6p": 6, "the rest": 2}, "shares_of_the_lowest_empty_state_percent": {"Tl 6p": 35, "S 3p": 29, "Tl 6s": 24, "the rest": 12}}, "ground_state": {"method": "r²SCAN+rVV10", "program": "our DFT code", "energy_above_hull_meV_per_atom": 0, "magnetic_order": "none"}, "notes_on_the_results": {"notes": ["Part of Tl 6p lies far down, among the s bands, which pull its lower mark down to −12.7 eV, and can pull its centre too, which comes out at −4.61 eV, so neither is given as a value."]}, "run_times": {"this_property": ["Our DFT code, r²SCAN+rVV10 single point with density of states (28 atoms, 48 k-points, 280-point k-mesh for the density of states): 1.8 min on 16 vCPUs (AMD EPYC)."]}}